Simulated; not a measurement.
{"formula": "Sr4AgAuN", "space_group": "Cmcm", "property": "electric field gradients and quadrupole couplings", "method": {"name": "r²SCAN", "program": "dft", "known_error": "These runs use's own PAW data, which differ from the ground state's."}, "notes": ["The gradients are for atoms at rest. Vzz is the tensor's principal value of largest size. A coupling is the size of eQVzz/h, for the isotope's tabulated quadrupole moment Q (Stone, IAEA, INDC(NDS)-0833, 2021). A site's number counts its element's sites in the structure's order.", "Spin–orbit coupling is left out, which can move the gradients at and beside Au. In our tests it moved some heavy elements' by next to nothing, and Bi's in Bi₂Se₃ by over half."], "caution": "Some of these results are doubtful; see the notes after them.", "structure": {"cell": {"a": 7.275, "b": 15.979, "c": 7.244}, "sites": [["Sr", "4c", 0, 0.0834, 0.25], ["Sr", "4c", 0, 0.413, 0.25], ["Sr", "8d", 0.25, 0.25, 0], ["Ag", "4c", 0, 0.6127, 0.25], ["Au", "4c", 0, 0.8825, 0.25], ["N", "4c", 0, 0.2499, 0.25]], "relaxed_in": "r²SCAN", "starting_structure": "a calculated one from the Alexandria database"}, "values": {"sites": {"Sr1": {"Vzz_1e21_V_per_m2": -8.49, "asymmetry": 0.04, "isotope": "87Sr", "quadrupole_coupling_size_MHz": 62.6, "highest_NQR_line_MHz": 10.4}, "Sr2": {"Vzz_1e21_V_per_m2": -8.34, "asymmetry": 0.03, "isotope": "87Sr", "quadrupole_coupling_size_MHz": 61.5, "highest_NQR_line_MHz": 10.2}, "Sr3": {"Vzz_1e21_V_per_m2": -20.7, "asymmetry": 0.14, "isotope": "87Sr", "quadrupole_coupling_size_MHz": 153, "highest_NQR_line_MHz": 25.4}, "Ag": {"Vzz_1e21_V_per_m2": 3.41, "asymmetry": 0.02}, "Au": {"Vzz_1e21_V_per_m2": 7.15, "asymmetry": 0.22, "Vzz_axis": "along b (towards a neighbouring Sr)", "isotope": "197Au", "quadrupole_coupling_size_MHz": 94.6, "highest_NQR_line_MHz": 47.7}, "N": {"Vzz_1e21_V_per_m2": 1.23, "asymmetry": 0.03, "isotope": "14N", "quadrupole_coupling_size_MHz": 0.606, "highest_NQR_line_MHz": 0.46}}}, "ground_state": {"method": "r²SCAN", "program": "dft", "energy_above_hull_meV_per_atom": 79, "magnetic_order": "none"}, "notes_on_the_results": {"notes": ["At Au, a coarser mesh of k-points changes the gradient by 18%.", "By Löwdin's projections in the DFT code, Au's d orbitals hold 9.74 electrons, and dxy + dx²−y² − (dxz + dyz)/2 − dz² is +0.01, with z along the axis of Vzz. These counts move charge from anions to cations, so they compare only between sites with like neighbours, and to about 0.03 electron. A positive imbalance makes Vzz more positive, but uneven p orbitals, which aren't counted, often outweigh it.", "The gradient at Au is less sure than the known error says. Those of linear gold(I) were 11 to 38% too small, and those of square-planar gold(III) up to 1.9 mm/s off, most of all where the measured one is near zero.", "At Sr1, Sr2, Sr3, Ag and N, a coarser mesh of k-points may change the gradient by up to a quarter, or by 0.04 × 10²¹ V/m² where it is small."]}, "run_times": {"this_property": ["r²SCAN single point with electric field gradients (14 atoms, 504 k-points): 2.2 min on 4 vCPUs (Intel Xeon).", "r²SCAN single point with electric field gradients on a coarser k-mesh as a check (14 atoms, 200 k-points): 1.8 min on 4 vCPUs (Intel Xeon).", "r²SCAN single point (14 atoms, 200 k-points): 17 s on 16 vCPUs (AMD EPYC).", "Together these used 20 vCPU-minutes."]}}